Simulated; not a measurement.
{"formula": "NaMgFe(SO4)3", "space_group": "R-3", "property": "electric field gradients and quadrupole couplings", "method": {"name": "r²SCAN+U (U = 2.5 eV on Fe)", "program": "dft", "known_error": "In our tests on 74 crystals, none a known magnet or with a U, 83 quadrupole couplings lay typically 10% from the measured ones, but small ones can be far off, and in four salts with nearly degenerate d orbitals Fe's Mössbauer splittings were mostly 1.6 to 3 times too large."}, "notes": ["The gradients are for atoms at rest. Vzz is the tensor's principal value of largest size. A coupling is the size of eQVzz/h, for the isotope's tabulated quadrupole moment Q (Stone, IAEA, INDC(NDS)-0833, 2021). A site's number counts its element's sites in the structure's order.", "The gradients are those of the magnetic state, whose order, uneven filling of the orbitals or slight distortion can give a site a gradient or an asymmetry that the structure's symmetry forbids. Where it makes a site's atoms differ, the largest is given. An NQR line leaves out the hyperfine field of that order, which would split it.", "The remaining notes are on the crystal's structure and ground state.", "In our tests on oxides, the gap in r²SCAN with a U missed measured ones by 0.5 eV on average, and was about as often too wide as too narrow.", "r²SCAN+U can choose the wrong magnetic order, or give one to a crystal that really has none."], "caution": "Some of these results are doubtful; see the notes after them.", "structure": {"cell": {"a": 8.557, "c": 21.843}, "sites": [["Na", "3a", 0, 0, 0], ["Na", "3b", 0, 0, 0.5], ["Mg", "6c", 0, 0, 0.1456], ["Fe", "6c", 0, 0, 0.3524], ["S", "18f", -0.0012, 0.2934, 0.7498], ["O", "18f", 0.0194, 0.8109, 0.1955], ["O", "18f", 0.0262, 0.83, 0.9164], ["O", "18f", 0.015, 0.1869, 0.4136], ["O", "18f", 0.0037, 0.1993, 0.6933]], "relaxed_in": "r²SCAN+U (U = 2.5 eV on Fe)", "starting_structure": "a calculated one from the Materials Project"}, "values": {"sites": {"Na1": {"Vzz_1e21_V_per_m2": -0.92, "asymmetry": 0.0, "Vzz_axis": "along c", "isotope": "23Na", "quadrupole_coupling_size_MHz": 2.3, "highest_NQR_line_MHz": 1.15}, "Na2": {"Vzz_1e21_V_per_m2": -0.97, "asymmetry": 0.0, "Vzz_axis": "along c", "isotope": "23Na", "quadrupole_coupling_size_MHz": 2.43, "highest_NQR_line_MHz": 1.21}, "Mg": {"Vzz_1e21_V_per_m2": -0.045, "asymmetry": 0.0, "isotope": "25Mg", "quadrupole_coupling_size_MHz": 0.216, "highest_NQR_line_MHz": 0.065}, "Fe": {"Vzz_1e21_V_per_m2": 0.71, "asymmetry": 0.0}, "S": {"Vzz_1e21_V_per_m2": 1.99, "asymmetry": 0.83, "isotope": "33S", "quadrupole_coupling_size_MHz": 3.34, "highest_NQR_line_MHz": 1.85}, "O1": {"Vzz_1e21_V_per_m2": 13.7, "asymmetry": 0.09, "isotope": "17O", "quadrupole_coupling_size_MHz": 8.5, "highest_NQR_line_MHz": 2.55}, "O2": {"Vzz_1e21_V_per_m2": 13.8, "asymmetry": 0.12, "isotope": "17O", "quadrupole_coupling_size_MHz": 8.53, "highest_NQR_line_MHz": 2.55}, "O3": {"Vzz_1e21_V_per_m2": 14.6, "asymmetry": 0.26, "isotope": "17O", "quadrupole_coupling_size_MHz": 9.01, "highest_NQR_line_MHz": 2.67}, "O4": {"Vzz_1e21_V_per_m2": 14.9, "asymmetry": 0.1, "isotope": "17O", "quadrupole_coupling_size_MHz": 9.22, "highest_NQR_line_MHz": 2.76}}}, "ground_state": {"method": "r²SCAN+U", "program": "dft", "energy_above_hull_meV_per_atom": 0, "magnetic_order": "antiferromagnetic"}, "notes_on_the_results": {"notes": ["Where the asymmetry is near 1, Vzz's sign and axis say little."]}, "run_times": {"this_property": ["r²SCAN+U single point with electric field gradients (36 atoms, 98 k-points, spin-polarised): 72 s on 16 vCPUs (Intel Xeon)."]}}